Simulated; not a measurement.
{"formula": "GeSiSe3", "space_group": "C2/m", "property": "lattice thermal conductivity", "of": {"temperature_K": 600}, "method": {"name": "the phonons' Boltzmann equation with three-phonon, four-phonon and isotope scattering, and wave-like tunnelling between branches, on forces from r²SCAN+rVV10", "program": "The DFT code, phono3py 4.13 and FourPhonon 1.3, with our own scripts for the force constants", "known_error": "In our test of r²SCAN+rVV10 near 300 K on 14 crystals of layers or chains, and none of molecules, it was typically a factor of 1.4 from the measured value, and mostly too high."}, "notes": ["The crystal is taken as perfectly ordered, and any mixing of its elements on one kind of site, as in a solid solution, would usually lower the conductivity, and greatly if their masses differ widely.", "The conductivity is a mean over directions, for the perfect lattice as it is at 0 K, whether or not that survives to this temperature.", "The force constants were fitted to the forces in 142 randomly displaced supercells, with Born charges found by perturbation theory with r²SCAN.", "Across weak bonds the value is the least sure: in three layered crystals, other random supercells moved it by 11 to 24%, and the ratio of the best direction to the worst by up to 37%.", "The strongest bonds set the cubic forces' share, which says little of a loosely held atom.", "The carriers' medians are weighted by the heat that each mode carries, and that of the free path needn't be the product of the other two. These medians follow whichever modes still carry the heat, so more scattering can raise them.", "The carriers' speed along a direction is only its part that way, and the figures that name no direction are of the mean.", "Branches are counted from the lowest at each wavevector.", "The phonons' mesh has 950 wavevectors, and a listed mode's share of the heat is that of all its equivalent wavevectors together. The modes nearest Γ also stand for the longer waves that the mesh misses, so their shares, and those of the lowest frequencies, depend on the mesh. The four-phonon rates are sampled at random, so the lifetime and share of a mode that is scattered mostly that way can be far off.", "Tunnelling between branches is in the conductivity, and is left out of the shares of the heat and of the medians.", "The grains' walls are taken to scatter every phonon. The values by axis within one grain have the bulk crystal's tunnelling.", "An element's sites are numbered in the order in which the structure lists them.", "Wavevectors q are in the reciprocal axes of the conventional cell."], "caution": "Some of these results are doubtful; see the notes after them.", "structure": {"cell": {"a": 11.943, "b": 3.627, "c": 11.646, "beta": 91.08}, "sites": [["Ge", "4i", 0.101, 0, 0.1245], ["Si", "4i", 0.3911, 0, 0.296], ["Se", "4i", 0.1478, 0, 0.5868], ["Se", "4i", 0.312, 0, 0.1205], ["Se", "4i", 0.4155, 0, 0.7193]], "relaxed_in": "r²SCAN+rVV10", "starting_structure": "a calculated one from the Alexandria database"}, "values": {"conductivity_W_per_m_K": 2.2, "conductivity_by_axis_W_per_m_K": {"a": 1.6, "b": 4.6, "c": 0.42}, "isotopically_pure_conductivity_W_per_m_K": 2.3, "conductivity_in_100_nm_grains_W_per_m_K": 1.9, "conductivity_by_axis_within_one_100_nm_grain_W_per_m_K": {"a": 1.4, "b": 4.0, "c": 0.33}, "frequency_below_which_heat_is_carried_in_100_nm_grains_cm-1": {"50%": 66, "90%": 139}, "percent_of_heat_by_the_lowest_three_branches_in_100_nm_grains": 31, "lattice_thermal_diffusivity_mm2_per_s": 1.4, "isochoric_heat_capacity_MJ_per_m3_K": 1.61, "heat_carriers": {"median_free_path_nm": 9.3, "median_speed_km_per_s": 2.1, "median_lifetime_ps": 4.2, "percent_of_heat_capacity_that_carries_half_the_heat": 3.8}, "heat_carriers_along_the_best_direction": {"median_speed_km_per_s": 2.2, "median_lifetime_ps": 3.7, "percent_of_heat_capacity_that_carries_half_the_heat": 3.1}, "heat_carriers_along_the_worst_direction": {"median_speed_km_per_s": 1.1, "median_lifetime_ps": 13, "percent_of_heat_capacity_that_carries_half_the_heat": 0.16}, "frequency_below_which_heat_is_carried_cm-1": {"50%": 54, "90%": 137}, "percent_of_heat_by_frequency_cm-1": {"0 to 25": 15, "25 to 50": 26, "50 to 75": 21, "75 to 100": 14, "100 to 125": 11, "125 to 150": 6, "150 to 175": 1, "175 to 200": 1, "200 to 225": 1, "over 225": 5}, "percent_of_heat_by_branch": {"1": 8, "2": 10, "3": 18, "4": 9, "5": 9, "6": 6, "7 to 30": 39}, "modes_that_carry_the_most_heat": [{"branch": 3, "at": "q = (0, 1/19, 0)", "equivalent_wavevectors": 2, "frequency_cm-1": 24, "speed_km_per_s": 4.7, "lifetime_ps": 30, "percent_of_heat": 1.8}, {"branch": 3, "at": "q = (1/5, 1/19, 0)", "equivalent_wavevectors": 4, "frequency_cm-1": 27, "speed_km_per_s": 3.7, "lifetime_ps": 21, "percent_of_heat": 1.6}, {"branch": 2, "at": "q = (1/5, 1/19, 1/5)", "equivalent_wavevectors": 4, "frequency_cm-1": 25, "speed_km_per_s": 4.2, "lifetime_ps": 14, "percent_of_heat": 1.2}, {"branch": 3, "at": "q = (1/5, 0, 0)", "equivalent_wavevectors": 2, "frequency_cm-1": 23, "speed_km_per_s": 4.0, "lifetime_ps": 22, "percent_of_heat": 1.2}, {"branch": 3, "at": "q = (0, 1/19, 1/5)", "equivalent_wavevectors": 4, "frequency_cm-1": 27, "speed_km_per_s": 4.3, "lifetime_ps": 11, "percent_of_heat": 1.1}, {"branch": 2, "at": "q = (1/5, 1/19, 0)", "equivalent_wavevectors": 4, "frequency_cm-1": 23, "speed_km_per_s": 3.0, "lifetime_ps": 18, "percent_of_heat": 0.8}, {"branch": 1, "at": "q = (1/5, 0, 0)", "equivalent_wavevectors": 2, "frequency_cm-1": 8, "speed_km_per_s": 1.9, "lifetime_ps": 58, "percent_of_heat": 0.7}, {"branch": 2, "at": "q = (2/5, 1/19, 1/5)", "equivalent_wavevectors": 4, "frequency_cm-1": 27, "speed_km_per_s": 3.5, "lifetime_ps": 12, "percent_of_heat": 0.6}], "heat_capacity_weighted_anharmonic_linewidth_percent_of_frequency": 2.6, "cubic_forces_at_classical_thermal_displacements_percent_of_harmonic": 24, "four_phonon_percent_of_heat_carrying_phonons_scattering": 18, "tunnelling_percent_of_conductivity": 5}, "ground_state": {"method": "r²SCAN+rVV10", "program": "dft", "energy_above_hull_meV_per_atom": 63, "magnetic_order": "none"}, "notes_on_the_results": {"notes": ["The conductivity would be 26% higher without four-phonon scattering, and 6% lower in the relaxation-time approximation.", "Our own correction for the longest sound waves, which phono3py's mesh samples poorly, gives 6% of the conductivity.", "Tunnelling isn't calculated again for the mean values without four-phonon scattering, with one isotope of each element and in grains, but is held at 0.11 W/(m K).", "By the fitted force constants, the lowest optical mode at Γ is 33 cm⁻¹, moving the atoms mostly along b, with 64% of its kinetic energy on Se (29% on Se3 and 21% on Se1) and 28% on Ge; and the lowest mode of the waves that double the cell, at q = (0, 0, 1/2), is 21 cm⁻¹, moving the atoms mostly along b, with 70% of its kinetic energy on Se (27% on Se2 and 23% on Se3) and 23% on Ge. Under 40 cm⁻¹ the fit can be off by tens of cm⁻¹, and can hide a weak instability.", "The fitted force constants give no imaginary phonon.", "Its harmonic spectrum, by frozen waves, leaves it unsettled whether any mode is imaginary.", "The remaining notes are on the crystal's structure and ground state.", "At its size, the gap in r²SCAN+rVV10 is typically 20 to 40% too narrow, by our tests, and can be under half the real one."]}, "run_times": {"this_property": ["Drawing of randomly displaced supercells: 1 s on 4 vCPUs (AMD EPYC).", "r²SCAN+rVV10 single point, 146 runs: from 9 s (30 atoms, 12 k-points) to 39 s (50 atoms, 16 k-points) on 16 vCPUs (AMD EPYC), summing to 42 min.", "r²SCAN DFPT permittivity and Born charges with their ground state (10 atoms, 96 k-points, 324-point k-mesh for the density and further k-points of its own for the field's response): 94 s on 16 vCPUs (AMD EPYC).", "phono3py and FourPhonon, phonon Boltzmann transport with three-phonon scattering and randomly sampled four-phonon processes, after a fit of force constants to given forces (10 atoms, 950 three-phonon q-points): 5.0 min on 16 vCPUs (Intel Xeon).", "Together these used 13 vCPU-hours."]}}